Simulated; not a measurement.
{"formula": "Gd2O3", "space_group": "Ia-3", "property": "core-level binding energy in X-ray photoemission", "of": {"line": "O 1s"}, "method": {"name": "HSE06 without the valence electrons' spin–orbit coupling, with a core electron taken out of one atom in a supercell of 40 atoms, and the valence electrons relaxed (ΔSCF)", "program": "dft", "known_error": "In our tests without moments, this calculation in HSE06 missed 25 measured lines of B to Ti by 0.45 eV on average, mostly on the low side."}, "notes": ["The spins were started in the crystal's ferrimagnetic order.", "Counted from the valence band's top, an energy tells as much of that top as of the atom's charge, and a spectrum that is counted from the Fermi level would lie higher.", "The energies are the calculation's own, with no measured line to set their scale. In the supercell, the DFT code's search for a lower state of the electrons was off. Satellites, vibrations and surfaces are left out.", "The remaining notes are on the crystal's structure and ground state.", "The gap in r²SCAN is typically 20 to 30% too narrow, by our tests.", "r²SCAN can choose the wrong magnetic order, or give one to a crystal that really has none."], "caution": "The crystal's structure or ground state is in some doubt; see the notes after the results.", "structure": {"cell": {"a": 10.801}, "sites": [["Gd", "8a", 0, 0, 0], ["Gd", "24d", 0.2813, 0, 0.25], ["O", "48e", 0.0993, 0.1408, 0.6292]], "relaxed_in": "r²SCAN", "starting_structure": "a measured one from the Crystallography Open Database"}, "values": {"binding_energy_from_the_valence_band_top_eV": 525.95, "counted_from": "the valence band's top"}, "ground_state": {"method": "r²SCAN", "program": "dft", "energy_above_hull_meV_per_atom": 0, "magnetic_order": "ferrimagnetic", "kind_of_order_is_decided_in_this_method": false}, "notes_on_the_results": {"notes": ["The same calculation in plain r²SCAN gives 527.53 eV. Part of that difference is the core's own, and alike in all of the element's crystals.", "The hole leaves the supercell charged. The DFT code adds 0.54 eV for its periodic images, with the electrons' permittivity of 4.5 that it gives in PBEsol.", "The remaining notes are on the crystal's structure and ground state.", "The magnetic order is undecided, since the lowest states are too close to rank with confidence. Its opposed Gd moments are equal, as in an antiferromagnet, and it counts as ferrimagnetic only because no symmetry relates their sites."]}, "run_times": {"this_property": ["HSE06 single point (40 atoms, 2×2×2 k-mesh, spin-polarised): 81 s on 16 vCPUs (AMD EPYC).", "PBEsol DFPT permittivity and Born charges with their ground state (40 atoms, 3×3×3 k-mesh, spin-polarised): 22 min on 16 vCPUs (AMD EPYC).", "pydefect, image-charge correction: 1 s on 4 vCPUs (AMD EPYC).", "HSE06 ΔSCF core-level binding energy from a ground state and a core-hole run (40 atoms, 2×2×2 k-mesh, spin-polarised): 17 min on 32 vCPUs (AMD EPYC).", "r²SCAN single point (40 atoms, 2×2×2 k-mesh, spin-polarised): 29 s on 4 vCPUs (AMD EPYC).", "r²SCAN ΔSCF core-level binding energy from a ground state and a core-hole run (40 atoms, 2×2×2 k-mesh, spin-polarised): 97 s on 16 vCPUs (AMD EPYC).", "Together these used 16 vCPU-hours."]}}